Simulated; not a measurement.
{"formula": "La2MnScSe5", "space_group": "Cmc2_1", "property": "magnetic ground state among collinear orders", "method": {"name": "r²SCAN", "program": "dft", "known_error": "On metals of V to Ni other than oxides and halides in our tests, it told rightly whether a magnet has a net moment or is an antiferromagnet in 82 of 96, made strong magnets' net moments 14% too large on average, and gave moments to 13 of 22 that have no magnetic order. Its competing phases and elements may have used any of our builds. Put on one zero, their energies agreed within 0.13 meV per atom in nine of ten, but about one magnetic run in fifty ended in another state."}, "notes": ["The moments are spins alone, and a site's is that within a sphere whose radius is about 0.4 of its atom's shortest bond.", "Plain r²SCAN's moments in the antiferromagnetic metals that we tested were about right where the measured ones are large, but 1 to 2 μB too high where those are about 2 μB or less. Plain r²SCAN also gives moments, small or large, to many metals that have no magnetic order.", "Without a U, r²SCAN can turn an insulating sulfide or selenide with moments into a metal, as r²SCAN did GaV₄S₈ in our tests, though most such metals had no gap in HSE06 either."], "caution": "Some of these results are doubtful; see the notes after them.", "structure": {"cell": {"a": 4.082, "b": 17.519, "c": 12.451}, "sites": [["La", "4a", 0, 0.1147, 0], ["La", "4a", 0, 0.1325, 0.3762], ["Mn", "4a", 0, 0.4443, 0.2381], ["Sc", "4a", 0, 0.2007, 0.6701], ["Se", "4a", 0, 0.0492, 0.6291], ["Se", "4a", 0, 0.2883, 0.0226], ["Se", "4a", 0, 0.3102, 0.3238], ["Se", "4a", 0, 0.3554, 0.6842], ["Se", "4a", 0, 0.4953, 0.9149]], "relaxed_in": "r²SCAN", "starting_structure": "a calculated one from the Alexandria database"}, "values": {"magnetic_order": "antiferromagnetic", "kind_of_order_is_decided_in_this_method": true, "net_moment_μB_per_formula_unit": 0.0, "site_moments_μB": {"Mn": [4.04, -4.04]}, "list_of_orders": [{"order": "the ground state's order (spins opposed in all of the Mn–Mn pairs at 4.10 Å, none at 6.51 Å and half at 9.00 Å)", "energy_meV_per_magnetic_atom": -11.5}, {"order": "spins opposed in all of the Mn–Mn pairs at 4.10 Å, half at 6.51 Å and half at 9.00 Å", "energy_meV_per_magnetic_atom": -8.8}, {"order": "spins opposed in all of the Mn–Mn pairs at 4.10 Å, all at 6.51 Å and half at 9.00 Å", "energy_meV_per_magnetic_atom": -6.4}, {"order": "parallel spins", "energy_meV_per_magnetic_atom": 0}]}, "ground_state": {"method": "r²SCAN", "program": "dft", "energy_above_hull_meV_per_atom": 51}, "notes_on_the_results": {"notes": ["By their coarse meshes of k-points, the list's energies can be several meV off.", "Spins are opposed in all of the Mn–Mn pairs at 4.08 Å. The spins form alternating (110) layers, 4.0 Å apart.", "This is the lowest state found from nine collinear starts. The list's distances and energies, per Mn, are from rougher runs with fewer k-points, on the structure relaxed from parallel spins. With the two compared states relaxed and with the full k-points, this state lies 19.9 meV per Mn below parallel spins. The list leaves out further states, from +1.4 up."]}}